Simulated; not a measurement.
{"formula": "CoNiIr2", "space_group": "C2/m", "property": "electric field gradients and quadrupole couplings", "method": {"name": "r²SCAN", "program": "our DFT code", "known_error": "These runs use our DFT code's usual PAW data, as the ground state did."}, "notes": ["The gradients are for atoms at rest. Vzz is the tensor's principal value of largest size. A coupling is the size of eQVzz/h, for the isotope's tabulated quadrupole moment Q (Stone, IAEA, INDC(NDS)-0833, 2021).", "Spin–orbit coupling is left out, which can move the gradients at and beside Ir. In our tests it moved some heavy elements' by next to nothing, and Bi's in Bi₂Se₃ by over half.", "The gradients are those of the magnetic state, whose order, uneven filling of the orbitals or slight distortion can give a site a gradient or an asymmetry that the structure's symmetry forbids. Where it makes a site's atoms differ, the largest is given. An NQR line leaves out the hyperfine field of that order, which would split it.", "The remaining notes are on the crystal's structure and ground state.", "r²SCAN puts the magnetic metals Cr, Fe and Co too low in energy beside many of their compounds, so one that has been made can seem unstable, most of all where that element is among its competing phases.", "r²SCAN can give a metal moments that are too large, or that the real one lacks, and can choose the wrong order."], "caution": "Some of these results are doubtful; see the notes after them.", "values": {"sites": {"Co": {"Vzz_1e21_V_per_m2": -4.87, "asymmetry": 0.65, "isotope": "59Co", "quadrupole_coupling_size_MHz": 49.4, "highest_NQR_line_MHz": 10.1}, "Ni": {"Vzz_1e21_V_per_m2": -1.46, "asymmetry": 0.61, "isotope": "61Ni", "quadrupole_coupling_size_MHz": 5.72, "highest_NQR_line_MHz": 3.03}, "Ir": {"Vzz_1e21_V_per_m2": 4.22, "asymmetry": 0.29, "Vzz_axis": "at 35° to its shortest bond (to Ni)", "isotope": "191Ir", "quadrupole_coupling_size_MHz": 83.3, "highest_NQR_line_MHz": 42.3}}}, "structure": {"cell": {"a": 8.524, "b": 2.648, "c": 4.611, "beta": 100.16}, "sites": [["Co", "2a", 0, 0, 0], ["Ni", "2d", 0, 0.5, 0.5], ["Ir", "4i", 0.2513, 0, 0.7493]], "relaxed_in": "r²SCAN", "starting_structure": "a calculated one from the Alexandria database"}, "ground_state": {"method": "r²SCAN", "program": "our DFT code", "energy_above_hull_meV_per_atom": 38, "magnetic_order": "ferromagnetic"}, "notes_on_the_results": {"notes": ["At Ir, a coarser mesh of k-points changes the gradient by 6%.", "By Löwdin's projections in our DFT code, Ir's d orbitals hold 7.97 electrons, and dxy + dx²−y² − (dxz + dyz)/2 − dz² is −0.22, with z along the axis of Vzz. These counts move charge from anions to cations, so they compare only between sites with like neighbours, and to about 0.03 electron. A positive imbalance makes Vzz more positive, but uneven p orbitals, which aren't counted, often outweigh it.", "The gradient at Ir is less sure than the known error says.", "The gradient at Ni is less sure than the known error says. In our repeats of gradients over 0.3 × 10²¹ V/m² that passed our other checks, our DFT code's and VASP's sizes differed by over a quarter at 17 of 48 sites of Ni, against 4% of the sites of most other elements.", "At Co and Ni, a coarser mesh of k-points may change the gradient by up to a quarter, or by 0.04 × 10²¹ V/m² where it is small."]}, "run_times": {"this_property": ["Our DFT code, r²SCAN single point with electric field gradients (4 atoms, 20,280 k-points, spin-polarised): 4.9 min on 16 vCPUs (Intel Xeon).", "Our DFT code, r²SCAN single point with electric field gradients on a coarser k-mesh as a check (4 atoms, 8,192 k-points, spin-polarised): 2.4 min on 16 vCPUs (Intel Xeon).", "Our DFT code, r²SCAN single point (4 atoms, 4,752 k-points, spin-polarised): 89 s on 16 vCPUs (AMD EPYC).", "Together these used 2.4 vCPU-hours."]}}